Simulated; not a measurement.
{"formula": "Rb4Ce3USe8", "space_group": "R-3m", "property": "Bader charges", "method": {"name": "r²SCAN+rVV10, with Bader's analysis of the density", "program": "our DFT code", "known_error": "In our tests on over 100 crystals, our DFT code's and VASP's mean charges of an element differed by 0.01 e in the median, and by about 0.3 e at most, in perchlorates, where our DFT code's match a calculation with all the electrons."}, "notes": ["A Bader charge is not an oxidation state: in a salt it's usually smaller, and in an alloy it also counts how the atoms share the space.", "Our own script averages the atoms' charges, and gives any maximum of the density on a bond between two like atoms of a non-metal or metalloid to those atoms.", "The values leave out spin–orbit coupling.", "The remaining notes are on the crystal's structure and ground state.", "r²SCAN leaves the 4f electron of trivalent Ce at the Fermi level, which can make an insulator a metal. A partly filled 4f shell has several states in r²SCAN, and a calculation can end in one that is up to 0.1 eV per atom above the lowest.", "A partly filled 5f shell has several states in r²SCAN, and a calculation can end in one that is up to 0.1 eV per atom above the lowest, with another gap and another ranking of the magnetic orders.", "The ground state's moments on uranium are the spins alone, without the orbital moments that spin–orbit coupling brings. The real moments on uranium, and their order, may be quite different, or they may vanish.", "r²SCAN puts the filled 5f levels of uranium too high and the empty ones too low, so the real gap may be much wider than r²SCAN's.", "r²SCAN+rVV10 can choose the wrong magnetic order, or give one to a crystal that really has none."], "caution": "The crystal's structure or ground state is in some doubt; see the notes after the results.", "values": {"mean_charges_e": {"Rb": 0.79, "Ce": 1.81, "U": 1.86, "Se": -1.31}, "mean_basin_volumes_Å3": {"Rb": 28.9, "Ce": 21.7, "U": 23.1, "Se": 40.0}}, "structure": {"cell": {"a": 8.764, "c": 23.647}, "sites": [["Rb", "3a", 0, 0, 0], ["Rb", "9e", 0.5, 0, 0], ["Ce", "9d", 0.5, 0, 0.5], ["U", "3b", 0, 0, 0.5], ["Se", "6c", 0, 0, 0.2345], ["Se", "18h", 0.1655, 0.8345, 0.5676]], "relaxed_in": "r²SCAN+rVV10", "starting_structure": "a calculated one from the Alexandria database"}, "ground_state": {"method": "r²SCAN+rVV10", "program": "our DFT code", "energy_above_hull_meV_per_atom": 0, "magnetic_order": "ferromagnetic", "kind_of_order_is_decided_in_this_method": false}, "notes_on_the_results": {"notes": ["The remaining notes are on the crystal's structure and ground state.", "The magnetic order is undecided, since the lowest states are too close to rank with confidence.", "The gap depends on the order: in r²SCAN+rVV10 and on the same k-points, another state, with opposed spins and no net moment, has a gap that is 0.09 eV wider."]}, "run_times": {"this_property": ["Our DFT code, r²SCAN+rVV10 single point with Bader charges (16 atoms, 98 k-points, spin-polarised): 3.7 min on 16 vCPUs (AMD EPYC)."]}}